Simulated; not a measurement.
{"formula": "CuSbOSe", "space_group": "Aem2", "property": "relaxed structure and formation energy", "method": {"name": "r²SCAN", "program": "dft", "known_error": "On compounds other than oxides and halides in our tests, it missed measured formation enthalpies by 0.06 eV per atom and volumes by 1.6% on average. Its competing phases and elements may have used one too. Put on one zero, their energies agreed within 0.13 meV per atom in nine of ten, but about one magnetic run in fifty ended in another state."}, "notes": ["The values with spin–orbit coupling rest on a further run, with no atom moved. All the others leave it out.", "The hull is built from a list of measured and predicted phases of these elements, in the same method. Most of those were relaxed by a learned potential and then loosely by DFT, which in a few left the potential's cell as it was.", "In our tests the cohesive energies of 22 transition metals missed by 0.4 eV per atom on average, and a compound carries its elements' errors in proportion.", "The formation energy is relative to fcc Cu, rhombohedral Sb, O₂ molecules and trigonal Se.", "Our list of phases has no other structure of this formula, so none was compared.", "r²SCAN puts Cu's and Ag's filled d levels too high, so such a compound's gap is typically 0.6 to 1.1 eV too narrow, and can close."], "structure": {"cell": {"a": 8.858, "b": 5.559, "c": 5.834}, "sites": [["Cu", "4a", 0, 0, 0], ["Sb", "4c", 0.3662, 0.25, 0.1527], ["O", "4b", 0.5, 0, 0.5019], ["Se", "4c", 0.1693, 0.25, 0.7833]], "relaxed_in": "r²SCAN", "before_relaxation": {"source": "a calculated one from the Open Quantum Materials Database", "space_group": "Aem2", "cell": {"a": 8.862, "b": 5.452, "c": 5.556}, "sites": [["Cu", "4a", 0, 0, 0], ["Sb", "4c", 0.3634, 0.25, 0.19], ["O", "4b", 0.5, 0, 0.4922], ["Se", "4c", 0.1769, 0.25, 0.7614]]}}, "values": {"formation_energy_eV_per_atom": -0.636, "energy_above_hull_meV_per_atom": 73, "cohesive_energy_eV_per_atom": 3.59, "band_gap_eV": 0.82, "gap_is_direct": false, "least_direct_gap_eV": 0.9, "density_g_per_cm3": 6.48, "volume_Å3_per_atom": 17.95, "magnetic_order": "none", "formation_energy_with_spin_orbit_eV_per_atom": -0.627, "band_gap_with_spin_orbit_eV": 0.8, "least_direct_gap_with_spin_orbit_eV": 0.87, "dimensions_of_bonding": 3, "is_polar": true, "nearest_neighbours_Å": {"Sb–O": 2.03, "Cu–Se": 2.4}, "neighbours": {"Cu": "4 Se (2 at 2.40 and 2 at 2.63 Å) and 4 Cu (2 at 2.78 and 2 at 2.92 Å) [CuSe₄ tetrahedron, angles 102 to 117°]", "Sb": "4 O (2 at 2.03 and 2 at 2.74 Å, the nearest two 87° apart) and 3 Se (1 at 2.77 and 2 at 3.37 Å)", "O": "4 Sb (2 at 2.03 and 2 at 2.74 Å, the nearest two 129° apart)", "Se": "4 Cu (2 at 2.40 and 2 at 2.63 Å) and 3 Sb (1 at 2.77 and 2 at 3.37 Å)"}, "shortest_distances_of_other_pairs_Å": {"Cu–Sb": 3.64, "Sb–Sb": 3.65}, "lowest_mixture_of_other_formulas": [{"formula": "Sb2O3", "space_group": "Fd-3m", "share_of_atoms": 0.417, "formation_energy_eV_per_atom": -1.406, "structure_is_from": "the Materials Project"}, {"formula": "CuSbSe2", "space_group": "Pnma", "share_of_atoms": 0.333, "formation_energy_eV_per_atom": -0.251, "structure_is_from": "the Materials Project"}, {"formula": "Cu3Se2", "space_group": "P-42_1m", "share_of_atoms": 0.208, "formation_energy_eV_per_atom": -0.191, "structure_is_from": "the Materials Project"}, {"formula": "Cu", "share_of_atoms": 0.042}], "energy_above_that_mixture_meV_per_atom": 73}, "notes_on_the_results": {"notes": ["DFT reaches this structure both by itself and after a learned potential has taken the relaxation's first steps. No distortion of lower symmetry was looked for, except any that an order of spins or orbitals brings, so the crystal may be unstable against one.", "Through its 4 Se, Cu shares edges with 4 Cu and 2 Sb, and corners with 4 Cu (Cu–Se–Cu 106°) and 8 Sb. Through its 4 O and 3 Se, Sb shares edges with 2 Cu and 8 Sb, and corners with 8 Cu and 2 Sb.", "No moments survive from a start with parallel spins.", "The band gap is indirect, from a point near k = (0, 0.33, 0) to the zone-boundary point k = (0.5, 0, 0). The least direct gap lies at the zone-boundary point k = (0.5, 0, 0). Here k is in the reciprocal axes of the conventional cell."]}, "run_times": {"relaxation_and_ground_state": ["The learned potential PET-MAD, first guess at the structure, which DFT may not use (8 atoms): 16 s on 4 vCPUs (AMD EPYC).", "r²SCAN single point, 6 runs (8 atoms): from 11 s (72 k-points) to 25 s (384 k-points) on 4 vCPUs (AMD EPYC), summing to 1.9 min.", "r²SCAN relaxation, 2 runs (8 atoms, 7 steps): 19 s (72 k-points) and 33 s (144 k-points) on 4 vCPUs (AMD EPYC).", "r²SCAN single point with band energies, 2 runs (8 atoms, 192 k-points): 18 s (bands at 11 k-points) and 38 s (bands at 159 k-points) on 4 vCPUs (AMD EPYC).", "r²SCAN+SOC single point with band energies (8 atoms, 72 k-points, bands at 10 k-points): 38 s on 4 vCPUs (AMD EPYC).", "Together these used 18 vCPU-minutes."]}}